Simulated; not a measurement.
{"formula": "PdP4F12", "space_group": "I-43m", "property": "effective masses", "method": {"name": "r²SCAN+rVV10 without spin–orbit coupling or phonons, as the bare bands' conductivity masses, averaged over each edge's carriers at 300 K", "program": "The DFT code and BoltzTraP2 26.3.1"}, "notes": ["The distance to the next band is the least at one k-point, among the states within 0.1 eV of the edge.", "The remaining notes are on the crystal's structure and ground state.", "In a crystal of molecules, the gap in r²SCAN+rVV10 was typically 35 to 45% narrower than by G₀W₀ in our tests."], "values": {"electron_mass_mₑ": 4.2, "electron_density_of_states_mass_mₑ": 13, "effective_density_of_conduction_states_at_300_K_per_cm3": 1.1e+21, "conduction_bottom_at": "N", "distance_to_the_next_conduction_band_eV": 0.01, "hole_mass_mₑ": 4.9, "hole_density_of_states_mass_mₑ": 15, "effective_density_of_valence_states_at_300_K_per_cm3": 1.5e+21, "valence_top_at": "N", "distance_to_the_next_valence_band_eV": 0.0}, "structure": {"cell": {"a": 8.06}, "sites": [["Pd", "2a", 0, 0, 0], ["P", "8c", 0.1615, 0.1615, 0.1615], ["F", "24g", 0.1478, 0.1478, 0.3544]], "relaxed_in": "r²SCAN+rVV10", "starting_structure": "a calculated one, made by putting other elements into a structure from the Materials Project or the Crystallography Open Database and relaxing it with the learned potential PET-OMat"}, "ground_state": {"method": "r²SCAN+rVV10", "program": "dft", "energy_above_hull_meV_per_atom": 13, "magnetic_order": "none"}, "notes_on_the_results": {"on_the_method": {"known_error": "We have no test on crystals of molecules or on bands as narrow as its electrons' and holes', whose masses depend strongly on the functional, and whose real carriers often hop as small polarons."}}, "run_times": {"this_property": ["r²SCAN+rVV10 single point with band energies, 3 runs (17 atoms, 32 k-points): from 10 s (bands at 1 k-point) to 15 s (bands at 7 k-points) on 4 vCPUs (Intel Xeon), summing to 39 s.", "r²SCAN+rVV10 single point with band energies, 4 runs (17 atoms, 32 k-points): from 21 s (bands at 84 k-points) to 56 s (bands at 320 k-points) on 16 vCPUs (Intel Xeon), summing to 2.6 min.", "BoltzTraP2, band interpolation and Boltzmann transport (17 atoms, 6 bands, 232 irreducible k-points): 9 s on 4 vCPUs (Intel Xeon).", "Together these used 46 vCPU-minutes."]}}